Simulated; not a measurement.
{"formula": "SrSnO3", "space_group": "R-3", "property": "Bader charges", "method": {"name": "r²SCAN, with Bader's analysis of the density", "program": "our DFT code", "known_error": "In our tests on over 100 crystals, our DFT code's and VASP's mean charges of an element differed by 0.01 e in the median, and by about 0.3 e at most, in perchlorates, where our DFT code's match a calculation with all the electrons."}, "notes": ["A Bader charge is not an oxidation state: in a salt it's usually smaller, and in an alloy it also counts how the atoms share the space.", "Our own script averages the atoms' charges, and gives any maximum of the density on a bond between two like atoms of a non-metal or metalloid to those atoms.", "The values leave out spin–orbit coupling.", "The remaining notes are on the crystal's structure and ground state.", "The gap in r²SCAN is typically 20 to 30% too narrow, by our tests."], "structure": {"cell": {"a": 5.609, "c": 16.193}, "sites": [["Sr", "6c", 0, 0, 0.1337], ["Sn", "6c", 0, 0, 0.3421], ["O", "18f", 0.0144, 0.402, 0.9272]], "relaxed_in": "r²SCAN", "starting_structure": "a calculated one from the Open Quantum Materials Database"}, "values": {"mean_charges_e": {"Sr": 1.62, "Sn": 2.51, "O": -1.38}, "mean_basin_volumes_Å3": {"Sr": 16.9, "Sn": 10.5, "O": 15.4}}, "ground_state": {"method": "r²SCAN", "program": "our DFT code", "energy_above_hull_meV_per_atom": 64, "magnetic_order": "none"}, "notes_on_the_results": {"notes": ["The remaining notes are on the crystal's structure and ground state.", "The crystal lies 64 meV per atom above another structure of this formula, a measured one (COD 9014162) in space group Pnma."]}, "run_times": {"this_property": ["Our DFT code, r²SCAN single point with Bader charges (10 atoms, 320 k-points): 9 s on 4 vCPUs (AMD EPYC)."]}}